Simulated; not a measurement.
{"formula": "BaBe2Si2O7", "space_group": "Pmn2_1", "property": "phonon spectrum", "method": {"name": "harmonic phonons by finite displacements in r²SCAN", "program": "The DFT code for the forces and phonopy 4.13 for the interpolation, with our own scripts for the force constants and sums", "known_error": "In our tests of r²SCAN on insulators without moments, the highest optical frequency at Γ, without any longitudinal shift, was typically 1.3% from the measured one (91 crystals) and the entropy at 298 K 1.2% (62), with nine in ten within about 6 and 4%, but one soft polar mode was 30% too low."}, "notes": ["The force constants are from frozen waves at 10 distinct wavevectors, on a superlattice that is at least 13 Å across.", "The LO–TO splitting is from Born charges and ε∞ found by perturbation theory with r²SCAN.", "The optical frequencies at Γ are without the shift of the longitudinal modes.", "The sums over the modes are given whether or not the crystal survives to each temperature, and leave out anharmonicity and thermal expansion.", "An instability between the calculated wavevectors could be missed, as could a weak one to a uniform strain.", "The Debye temperature is that of a Debye spectrum with the same mean frequency, and can lie far from the usual one, which rests on the sound waves.", "The dispersion's lines are in the reciprocal axes of the conventional cell, and run from Γ up to the wave that doubles the primitive cell. A point with * is interpolated, which is least sure for the lowest branches, and can make a real mode imaginary. At ζ = 0 the longitudinal modes have their shift for that direction.", "Wavevectors q are in the reciprocal axes of the conventional cell.", "The remaining notes are on the crystal's structure and ground state.", "The gap in r²SCAN is typically 20 to 30% too narrow, by our tests."], "values": {"has_imaginary_modes": false, "highest_frequency_cm-1": 1101, "optical_frequencies_at_gamma_cm-1": [73, 80, 95, 99, 104, 109, 119, 124, 177, 192, 205, 206, 207, 210, 227, 240, 271, 302, 305, 330, 344, 348, 372, 383, 390, 391, 429, 432, 437, 446, 457, 464, 470, 495, 515, 518, 546, 575, 577, 604, 612, 618, 619, 688, 693, 710, 721, 723, 736, 745, 766, 766, 797, 806, 812, 900, 920, 934, 936, 953, 960, 963, 976, 980, 986, 999, 1002, 1013, 1055], "highest_longitudinal_frequency_at_gamma_cm-1": 1097, "frequencies_at_zone_boundary_cm-1": {"q = (1/2, 0, 0)": [53, 53, 56, 56, 80, 80, 102, 102, 115, 115, 147, 147, 201, 201, 210, 210, 216, 216, 262, 262, 302, 302, 332, 332, 369, 369, 389, 389, 409, 409, 428, 428, 460, 460, 468, 468, 518, 518, 529, 529, 576, 576, 608, 608, 618, 618, 689, 689, 716, 716, 735, 735, 753, 753, 796, 796, 806, 806, 930, 930, 941, 941, 959, 959, 978, 978, 997, 997, 1007, 1007, 1059, 1059], "q = (0, 1/2, 0)": [64, 76, 84, 85, 100, 104, 126, 137, 144, 159, 163, 172, 177, 201, 211, 220, 246, 247, 286, 295, 300, 311, 326, 328, 334, 353, 355, 378, 383, 414, 416, 439, 443, 482, 488, 491, 493, 524, 526, 542, 552, 552, 562, 582, 621, 622, 667, 678, 704, 725, 734, 753, 754, 783, 813, 818, 819, 851, 886, 886, 938, 946, 953, 961, 968, 971, 978, 981, 997, 1012, 1074, 1101], "q = (1/2, 0, 1/2)": [66, 66, 80, 80, 106, 106, 137, 137, 157, 157, 179, 179, 192, 192, 205, 205, 235, 235, 271, 271, 312, 312, 327, 327, 343, 343, 377, 377, 395, 395, 412, 412, 445, 445, 478, 478, 507, 507, 521, 521, 549, 549, 561, 561, 654, 654, 680, 680, 711, 711, 773, 773, 775, 775, 807, 807, 836, 836, 898, 898, 944, 944, 962, 962, 978, 978, 980, 980, 1028, 1028, 1055, 1055], "q = (0, 0, 1/2)": [66, 66, 80, 80, 107, 107, 135, 135, 157, 157, 181, 181, 191, 191, 207, 207, 225, 225, 287, 287, 300, 300, 336, 336, 340, 340, 371, 371, 403, 403, 408, 408, 443, 443, 485, 485, 502, 502, 521, 521, 548, 548, 563, 563, 655, 655, 676, 676, 717, 717, 763, 763, 785, 785, 801, 801, 843, 843, 892, 892, 951, 951, 956, 956, 977, 977, 980, 980, 1033, 1033, 1051, 1051], "q = (1/2, 1/2, 1/2)": [70, 70, 76, 76, 91, 91, 145, 145, 165, 165, 205, 205, 219, 219, 241, 241, 253, 253, 280, 280, 303, 303, 335, 335, 351, 351, 364, 364, 396, 396, 417, 417, 448, 448, 461, 461, 469, 469, 471, 471, 585, 585, 600, 600, 634, 634, 680, 680, 684, 684, 734, 734, 792, 792, 834, 834, 851, 851, 878, 878, 930, 930, 954, 954, 999, 999, 1004, 1004, 1042, 1042, 1047, 1047], "q = (1/2, 1/2, 0)": [70, 70, 85, 85, 101, 101, 130, 130, 138, 138, 177, 177, 197, 197, 213, 213, 256, 256, 289, 289, 301, 301, 313, 313, 339, 339, 372, 372, 412, 412, 419, 419, 460, 460, 496, 496, 505, 505, 534, 534, 556, 556, 571, 571, 622, 622, 670, 670, 718, 718, 736, 736, 775, 775, 813, 813, 835, 835, 887, 887, 939, 939, 962, 962, 970, 970, 980, 980, 1000, 1000, 1090, 1090], "q = (0, 1/2, 1/2)": [70, 70, 76, 76, 90, 90, 150, 150, 155, 155, 211, 211, 220, 220, 232, 232, 268, 268, 288, 288, 288, 288, 338, 338, 346, 346, 356, 356, 391, 391, 436, 436, 442, 442, 465, 465, 466, 466, 471, 471, 577, 577, 605, 605, 635, 635, 677, 677, 688, 688, 730, 730, 797, 797, 829, 829, 854, 854, 876, 876, 931, 931, 953, 953, 1000, 1000, 1003, 1003, 1039, 1039, 1049, 1049]}, "dispersion_cm-1": {"(ζ, 0, 0)": {"ζ = 0": [0, 0, 0, 73, 80, 99, 104, 109, 117, 124, 130, 177, 192, 206, 207, 210, 211, 227, 240, 271, 303, 305, 330, 344, 348, 372, 383, 390, 391, 429, 437, 444, 446, 457, 470, 479, 503, 515, 518, 546, 575, 577, 604, 612, 618, 619, 688, 693, 710, 723, 732, 736, 745, 766, 784, 797, 806, 812, 920, 934, 936, 953, 960, 963, 976, 980, 986, 999, 1002, 1013, 1055, 1063], "ζ = 1/4*": [29, 30, 45, 69, 74, 96, 103, 105, 116, 119, 133, 169, 197, 205, 206, 211, 212, 218, 252, 268, 301, 306, 331, 338, 353, 374, 389, 391, 398, 417, 429, 446, 452, 455, 468, 476, 512, 516, 518, 541, 575, 577, 605, 611, 618, 619, 688, 691, 712, 721, 733, 737, 746, 761, 789, 799, 804, 810, 923, 934, 935, 951, 956, 962, 977, 979, 991, 1000, 1001, 1012, 1056, 1062], "ζ = 1/2": [53, 53, 56, 56, 80, 80, 102, 102, 115, 115, 147, 147, 201, 201, 210, 210, 216, 216, 262, 262, 302, 302, 332, 332, 369, 369, 389, 389, 409, 409, 428, 428, 460, 460, 468, 468, 518, 518, 529, 529, 576, 576, 608, 608, 618, 618, 689, 689, 716, 716, 735, 735, 753, 753, 796, 796, 806, 806, 930, 930, 941, 941, 959, 959, 978, 978, 997, 997, 1007, 1007, 1059, 1059]}, "(0, ζ, 0)": {"ζ = 0": [0, 0, 0, 73, 80, 95, 99, 109, 119, 124, 138, 177, 193, 205, 206, 209, 211, 227, 240, 271, 302, 305, 330, 344, 348, 372, 383, 390, 392, 429, 432, 446, 447, 457, 464, 477, 495, 515, 518, 551, 575, 577, 604, 618, 619, 632, 688, 696, 710, 721, 736, 745, 766, 766, 790, 797, 807, 812, 900, 920, 934, 936, 953, 960, 974, 976, 980, 986, 999, 1013, 1055, 1097], "ζ = 1/4*": [58, 62, 82, 85, 85, 96, 102, 112, 140, 156, 162, 174, 183, 187, 196, 204, 221, 250, 279, 282, 283, 297, 326, 351, 354, 360, 362, 377, 390, 415, 424, 442, 447, 468, 472, 492, 502, 513, 533, 546, 553, 575, 581, 598, 620, 622, 675, 687, 711, 726, 739, 740, 754, 778, 804, 808, 814, 835, 892, 898, 938, 942, 957, 961, 970, 972, 979, 982, 993, 1028, 1055, 1099], "ζ = 1/2": [64, 76, 84, 85, 100, 104, 126, 137, 144, 159, 163, 172, 177, 201, 211, 220, 246, 247, 286, 295, 300, 311, 326, 328, 334, 353, 355, 378, 383, 414, 416, 439, 443, 482, 488, 491, 493, 524, 526, 542, 552, 552, 562, 582, 621, 622, 667, 678, 704, 725, 734, 753, 754, 783, 813, 818, 819, 851, 886, 886, 938, 946, 953, 961, 968, 971, 978, 981, 997, 1012, 1074, 1101]}, "(0, 0, ζ)": {"ζ = 0": [0, 0, 0, 74, 80, 95, 99, 104, 119, 124, 140, 177, 192, 205, 206, 207, 211, 227, 240, 273, 302, 305, 330, 344, 348, 373, 383, 390, 391, 429, 432, 437, 446, 464, 470, 472, 495, 518, 518, 546, 575, 577, 604, 612, 618, 650, 693, 710, 721, 723, 735, 736, 745, 766, 776, 797, 806, 813, 900, 920, 934, 949, 953, 963, 968, 976, 986, 999, 1002, 1013, 1055, 1075], "ζ = 1/4*": [60, 60, 76, 82, 90, 100, 101, 115, 146, 161, 163, 179, 181, 192, 199, 206, 209, 231, 263, 284, 288, 300, 323, 330, 346, 362, 372, 389, 408, 415, 428, 433, 446, 455, 474, 484, 487, 502, 521, 526, 547, 558, 594, 608, 656, 656, 665, 689, 715, 723, 736, 752, 764, 781, 785, 804, 822, 837, 896, 899, 941, 946, 958, 970, 972, 973, 985, 994, 1008, 1035, 1037, 1070], "ζ = 1/2": [66, 66, 80, 80, 107, 107, 135, 135, 157, 157, 181, 181, 191, 191, 207, 207, 225, 225, 287, 287, 300, 300, 336, 336, 340, 340, 371, 371, 403, 403, 408, 408, 443, 443, 485, 485, 502, 502, 521, 521, 548, 548, 563, 563, 655, 655, 676, 676, 717, 717, 763, 763, 785, 785, 801, 801, 843, 843, 892, 892, 951, 951, 956, 956, 977, 977, 980, 980, 1033, 1033, 1051, 1051]}}, "density_of_states": {"bin_width_cm-1": 100, "percent_of_modes": [8, 11, 11, 10, 12, 8, 7, 8, 8, 11, 6, 0]}, "mean_frequency_cm-1": 526, "mean_frequency_by_element_cm-1": {"Ba": 88, "Be": 672, "Si": 600, "O": 525}, "debye_temperature_of_the_mean_frequency_K": 1009, "widest_gap_cm-1": 22, "branch_groups": [{"branches": 58, "range_cm-1": [0, 854], "kinetic_energy_percent": {"O": 57, "Be": 19, "Si": 14, "Ba": 10}}, {"branches": 14, "range_cm-1": [876, 1101], "kinetic_energy_percent": {"O": 64, "Si": 29}}], "zero_point_energy_meV_per_atom": 97.8, "vibrational_free_energy_meV_per_atom": {"50 K": 98, "100 K": 96, "200 K": 90, "298 K": 78, "600 K": 13, "1000 K": -125}, "vibrational_entropy_J_per_K_mol_atoms": {"50 K": 1.0, "100 K": 3.5, "200 K": 8.9, "298 K": 14.1, "600 K": 27.1, "1000 K": 38.6}, "isochoric_heat_capacity_J_per_K_mol_atoms": {"50 K": 2.1, "100 K": 5.3, "200 K": 10.9, "298 K": 15.2, "600 K": 21.3, "1000 K": 23.5}, "isochoric_specific_heat_at_298_K_J_per_g_K": 0.562, "mean_on_site_force_constant_N_per_m": {"Ba": 78, "Be": 261, "Si": 768, "O": 339}, "rms_displacement_along_one_axis_at_298_K_Å": {"Ba": 0.092, "Be": 0.074, "Si": 0.061, "O": 0.079}, "rms_displacement_along_one_axis_at_0_K_Å": {"Ba": 0.039, "Be": 0.058, "Si": 0.04, "O": 0.054}, "rms_displacement_by_axis_at_298_K_Å": {"Ba": {"a": 0.102, "b": 0.09, "c": 0.083}, "Be": {"a": 0.073, "b": 0.075, "c": 0.073}, "Si": {"a": 0.06, "b": 0.061, "c": 0.062}, "O": {"a": 0.077, "b": 0.081, "c": 0.079}}}, "structure": {"cell": {"a": 11.648, "b": 4.918, "c": 4.675}, "sites": [["Ba", "2a", 0, 0.2027, 0], ["Be", "4b", 0.2491, 0.8308, 0.007], ["Si", "4b", 0.1285, 0.675, 0.5209], ["O", "2a", 0, 0.7751, 0.4093], ["O", "4b", 0.133, 0.7302, 0.8603], ["O", "4b", 0.1394, 0.3553, 0.4522], ["O", "4b", 0.2231, 0.8663, 0.3579]], "relaxed_in": "r²SCAN", "starting_structure": "a measured one from the Crystallography Open Database"}, "ground_state": {"method": "r²SCAN", "program": "dft", "energy_above_hull_meV_per_atom": 0, "magnetic_order": "none"}, "notes_on_the_results": {"notes": ["The zone's boundary is listed only where a wave doubles the cell. The softest mode there has 63% of its kinetic energy on Ba, 22% on O and 11% on Si, and moves the atoms mostly along b. Ba moves furthest."]}, "run_times": {"this_property": ["r²SCAN single point (24 atoms, 64 k-points): 26 s on 4 vCPUs (AMD EPYC).", "r²SCAN single point, 243 runs: from 7 s (24 atoms, 64 k-points) to 84 s (96 atoms, 16 k-points) on 16 vCPUs, summing to 1.7 h.", "r²SCAN DFPT permittivity and Born charges with their ground state (24 atoms, 32 k-points, further k-points of its own for the field's response): 24 s on 4 vCPUs (AMD EPYC).", "phonopy, phonon spectrum and thermal properties from given force constants (24 atoms): 6 s on 4 vCPUs (AMD EPYC).", "phonopy, phonon density of states from given force constants (24 atoms): 4 s on 4 vCPUs (AMD EPYC).", "phonopy, phonon dispersion from given force constants (24 atoms): 3 s on 4 vCPUs (AMD EPYC).", "Together these used 27 vCPU-hours."]}}